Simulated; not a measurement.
{"formula": "ScHfRh2", "space_group": "P4/mmm", "property": "plasma frequency and Fermi velocity", "method": {"name": "r²SCAN", "program": "The DFT code and BoltzTraP2 26.3.1", "known_error": "In our tests on 28 metals, its plasma frequencies missed the measured ones by 13% in the median and were mostly too high, most of all in the magnets Fe and FeSn, at 1.7 and 2.6 times the measured."}, "notes": ["BoltzTraP2 interpolated the bands from 264 irreducible k-points. The sums over the Fermi surface are at 300 K, without spin–orbit coupling. The plasma frequency is Drude's, unscreened. All electrons are taken to have one mean free path λ, which isn't calculated. Correlations that make electrons heavier are left out."], "structure": {"cell": {"a": 3.221, "c": 6.552}, "sites": [["Sc", "1a", 0, 0, 0], ["Hf", "1b", 0, 0, 0.5], ["Rh", "2h", 0.5, 0.5, 0.2561]], "relaxed_in": "r²SCAN", "starting_structure": "a calculated one from the Alexandria database"}, "values": {"plasma_frequency_eV": 5.78, "rms_fermi_velocity_1e5_m_per_s": 5.44, "resistivity_times_mean_free_path_1e-16_ohm_m2": 8.7, "lowest_plasma_frequency_eV": 5.55, "highest_plasma_frequency_eV": 6.21, "resistivity_times_mean_free_path_along_best_axis_1e-16_ohm_m2": 7.77, "resistivity_times_mean_free_path_along_worst_axis_1e-16_ohm_m2": 9.25}, "ground_state": {"method": "r²SCAN", "program": "dft", "energy_above_hull_meV_per_atom": 20, "magnetic_order": "none"}, "notes_on_the_results": {"notes": ["The plasma frequency is 5.55 eV in the ab plane and 6.21 along c, with a root mean square of 5.78. On their own k-mesh, these sums have 0.73 states per eV and atom at the Fermi level.", "The resistivity times λ is 9.25 × 10⁻¹⁶ Ω m² in the ab plane and 7.77 along c, with a harmonic mean of 8.70."]}, "run_times": {"this_property": ["r²SCAN single point with band energies, 3 runs (4 atoms, 648 k-points): from 10 s (bands at 108 k-points) to 14 s (bands at 320 k-points) on 4 vCPUs (AMD EPYC), summing to 35 s.", "BoltzTraP2, band interpolation and Boltzmann transport, 2 runs (4 atoms, 5 bands): 10 s (108 irreducible k-points) and 10 s (264 irreducible k-points) on 4 vCPUs (AMD EPYC).", "Together these used 3.7 vCPU-minutes."]}}